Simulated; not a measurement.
{"material": "amorphous SiO₂/largely crystalline HfO₂ with an oxide layer of 50% In and 50% Li, at 3.6×10¹⁴ cations/cm²", "family": "thinner and thicker dipole layers between amorphous silica and largely crystalline hafnia", "design": {"dopant": "Li", "codopant": "In", "share": 50, "cations": 4}, "added_cations_1e14_per_cm2": {"In": 1.81, "Li": 1.81}, "method": "Learned potentials made this structure. NEP89 quenched the two films, and PET-MAD relaxed them, and then, with every mass set to 25 u, melted the middle of the stack at 5000 K, held it at 3200 K for 4.5 ps, cooled it to 1400 K in 9 ps and then to 100 K, and relaxed it. r²SCAN at 500 eV (PAW, Γ point, dipole correction) then relaxed it for up to 12 steps, towards 0.12 eV/Å. Atoms tagged 0 stayed where the potentials put them, and those tagged 2 moved as one body. The undoped stacks' and crystalline oxides' values were calculated beforehand in the DFT code, with the same PAW files. A threshold shift is the vacuum step of a blank, which is the same stack with a layer of HfO₂, less this stack's. The blank's layer has as many cations as this one. What HSE06 adds to the blank is taken from a blank with eight. No cell was tested for whether bonds still join the silica to the hafnia.", "check_against_measurements": "At this dose the method failed its check. With La, Al and Y, mean shifts from the blank were 0.165 V off, where predicting no shift gives 0.166, though the three came out in the measured order. From the stack with no layer, which wasn't the check's zero, they were 0.05 V off. The measured values were interpolated or scaled from other doses, and the other elements and quantities are unchecked at this one. No measured shift was compared for In. No measured shift was compared for Li.", "limits": "There is no silicon channel, gate metal or fixed charge, and the layer was put at the interface by hand. The potentials have no explicit long-range electrostatics. PET-MAD's energies favour large dipoles more than r²SCAN's do, so it probably exaggerates differences between layers. The slab's free faces can set its gap. The melt's height is fixed by an assumed volume for each oxide, which the added thickness mostly repeats.", "note": "This is one small glass. Its step scatters from glass to glass by 0.6 to 1.2 V, depending on the layer, so only the mean of many is a prediction. A state's shares are as the DFT code divides it among the atoms, and another division would give other shares.", "zero_of_the_shifts": "The blank only adds HfO₂ to HfO₂, which should shift nothing, yet its vacuum step lies 0.21 ± 0.05 V from that of the stack with no layer, for an unknown cause. So the zero of these shifts is unsure by about that much, and those from the blank were mostly more negative than the measured ones.", "threshold_shift_of_all_cells_V": {"mean": -0.477, "standard_error": 0.083, "cells": 128, "mean_from_the_stack_with_no_layer": -0.264}, "r2SCAN": {"vacuum_step_hafnia_less_silica_eV": -1.778, "slab_gap_eV": 3.652, "highest_filled_state_shares": {"O": 0.95, "Si": 0.03, "Hf": 0.01, "In": 0.01, "Li": 0.0}, "lowest_empty_state_shares": {"O": 0.53, "Si": 0.04, "Hf": 0.13, "In": 0.3, "Li": 0.0}, "threshold_shift_V": 1.086, "largest_force_left_eV_per_angstrom": 0.039, "dopants": {"In": {"effective_coordination_number": 4.01, "oxygen_bond_angstrom": 2.075, "share_of_its_oxygens_on_Si": 0.43, "share_of_its_oxygens_on_Hf": 0.57}, "Li": {"effective_coordination_number": 3.07, "oxygen_bond_angstrom": 1.951, "share_of_its_oxygens_on_Si": 0.29, "share_of_its_oxygens_on_Hf": 1.0}}, "Si_O_Si_bridges": 41, "oxygens_on_one_Si": 14, "O_O_bonds": 0}, "structure_from_the_learned_potentials": {"cell_angstrom": [10.5, 10.5, 27.0], "elements": "O Si O O Si O O O O O O O Si Si O O Si Si O O Si O O O O O O Si Si O Si Si O Si Si Si O Si O O O Si Si O O O O O Si Si O O Si Si O O O O O O Si O O O O Si O O O O Si O O O O Hf O O Hf O O O O O O O Hf O O O O O O Hf O O O O Hf O O O Hf Hf O O Hf Hf O O O O O O O O Hf O Hf O Hf Hf O Hf O Hf O Hf O Hf Hf O Hf O O Hf O Hf Hf O O Hf O Hf O O O O In Li Li In", "tags": "11101010001001110000010010011111101100010101111100010010000101001011001012222211221111222121212211221211112221111112122212222121211121212221121111111111", "positions_angstrom": [[4.484, 3.76, 12.79], [1.943, 7.728, 11.67], [9.091, 2.483, 11.373], [10.174, 3.996, 5.032], [6.031, 1.804, 16.191], [6.128, 1.006, 5.509], [7.669, 4.002, 14.304], [4.032, 7.667, 8.133], [0.287, 7.834, 7.347], [8.171, 8.088, 7.697], [6.31, 1.532, 14.645], [9.475, 1.37, 5.423], [5.433, 10.312, 6.404], [4.27, 3.606, 9.193], [9.855, 8.65, 9.676], [9.058, 10.215, 11.629], [9.619, 8.668, 8.097], [2.504, 10.096, 6.665], [2.319, 4.42, 5.41], [2.261, 8.677, 5.863], [0.765, 8.012, 5.803], [6.811, 7.017, 9.71], [1.303, 0.606, 6.292], [10.314, 9.224, 5.192], [8.644, 7.531, 11.69], [5.412, 8.695, 6.086], [7.575, 3.194, 5.333], [1.32, 4.25, 15.519], [4.662, 8.475, 11.634], [5.137, 2.142, 9.462], [5.89, 5.952, 10.524], [8.28, 1.108, 11.256], [10.157, 4.181, 9.675], [4.936, 7.294, 6.829], [8.145, 6.107, 12.318], [10.037, 3.814, 11.273], [6.409, 2.52, 7.636], [6.594, 1.3, 8.697], [6.242, 6.45, 7.276], [3.113, 3.712, 10.294], [8.523, 5.543, 8.255], [9.63, 8.722, 11.268], [10.264, 0.127, 6.076], [7.781, 0.998, 9.693], [5.321, 4.835, 9.545], [3.19, 8.574, 12.518], [9.385, 5.07, 12.125], [4.808, 6.869, 11.325], [9.132, 2.937, 5.74], [0.816, 5.0, 5.664], [6.099, 10.469, 7.887], [2.204, 7.944, 10.082], [6.217, 2.586, 6.011], [9.75, 4.507, 8.129], [2.096, 6.202, 12.039], [9.269, 3.171, 7.344], [0.504, 5.069, 7.262], [4.152, 6.164, 5.952], [0.719, 6.55, 5.099], [4.377, 9.255, 10.229], [3.755, 4.588, 6.183], [10.388, 3.483, 15.248], [2.544, 9.824, 8.257], [3.454, 4.271, 7.746], [0.556, 8.49, 12.03], [7.463, 6.754, 8.269], [1.711, 0.462, 14.627], [7.041, 1.231, 12.285], [3.888, 0.28, 6.263], [4.923, 3.544, 5.684], [3.291, 8.688, 9.144], [9.679, 10.195, 7.539], [7.989, 9.062, 15.11], [2.793, 2.372, 19.948], [0.068, 2.364, 20.143], [4.198, 7.614, 20.438], [2.826, 0.616, 21.899], [8.077, 0.616, 21.9], [2.684, 4.291, 12.171], [4.461, 7.631, 18.311], [0.061, 5.861, 20.148], [8.071, 4.115, 21.914], [6.604, 0.556, 17.162], [4.141, 0.564, 18.389], [5.845, 9.05, 12.47], [4.892, 9.542, 15.226], [9.444, 4.111, 20.439], [2.822, 4.113, 21.909], [0.387, 0.609, 21.958], [1.969, 2.99, 16.355], [2.785, 5.858, 19.951], [6.905, 3.06, 16.763], [8.035, 5.859, 19.953], [7.086, 7.143, 15.495], [8.044, 2.375, 19.953], [0.068, 9.359, 20.14], [4.478, 2.076, 16.326], [4.138, 4.204, 18.226], [1.535, 2.364, 21.531], [8.074, 7.612, 21.904], [9.284, 7.908, 17.846], [5.633, 7.619, 21.968], [5.224, 5.886, 17.612], [1.539, 9.538, 18.174], [2.96, 9.408, 16.783], [7.092, 5.653, 16.948], [4.198, 4.115, 20.438], [6.786, 2.367, 21.536], [5.314, 9.363, 20.147], [1.336, 7.608, 18.06], [9.274, 0.452, 18.443], [0.165, 9.598, 16.532], [6.709, 8.413, 17.183], [9.273, 3.783, 17.934], [4.991, 6.533, 15.777], [0.383, 7.612, 21.963], [3.218, 2.325, 17.801], [5.637, 0.615, 21.961], [9.449, 7.61, 20.436], [5.63, 4.115, 21.967], [8.498, 9.55, 17.114], [4.203, 0.617, 20.435], [2.822, 7.612, 21.906], [6.781, 5.864, 21.539], [5.319, 2.368, 20.146], [8.294, 2.12, 17.9], [5.311, 5.867, 20.152], [2.842, 9.373, 14.748], [2.792, 9.362, 19.95], [8.577, 4.406, 15.921], [0.265, 7.351, 16.373], [9.137, 6.332, 15.588], [1.534, 9.359, 21.531], [1.131, 5.478, 16.57], [8.044, 9.362, 19.951], [0.564, 1.367, 15.965], [0.38, 4.111, 21.965], [9.454, 0.611, 20.433], [6.784, 9.364, 21.533], [1.478, 1.079, 17.768], [6.944, 5.253, 11.552], [1.53, 5.859, 21.535], [2.239, 4.65, 14.29], [4.982, 9.451, 17.306], [7.376, 6.606, 13.641], [1.758, 7.761, 14.977], [9.076, 1.308, 16.153], [0.916, 3.427, 11.966], [6.689, 10.172, 13.884], [1.586, 5.848, 18.477], [3.148, 6.235, 14.83], [6.313, 3.096, 13.111]]}, "structure_after_r2SCAN": {"cell_angstrom": [10.5, 10.5, 27.0], "elements": "O Si O O Si O O O O O O O Si Si O O Si Si O O Si O O O O O O Si Si O Si Si O Si Si Si O Si O O O Si Si O O O O O Si Si O O Si Si O O O O O O Si O O O O Si O O O O Si O O O O Hf O O Hf O O O O O O O Hf O O O O O O Hf O O O O Hf O O O Hf Hf O O Hf Hf O O O O O O O O Hf O Hf O Hf Hf O Hf O Hf O Hf O Hf Hf O Hf O O Hf O Hf Hf O O Hf O Hf O O O O In Li Li In", "tags": "11101010001001110000010010011111101100010101111100010010000101001011001012222211221111222121212211221211112221111112122212222121211121212221121111111111", "positions_angstrom": [[4.499, 3.666, 12.73], [1.939, 7.618, 11.623], [9.091, 2.392, 11.369], [10.174, 3.996, 5.032], [6.019, 1.562, 16.117], [6.128, 1.006, 5.509], [7.643, 3.833, 14.25], [4.032, 7.667, 8.133], [0.287, 7.834, 7.347], [8.171, 8.088, 7.697], [6.32, 1.316, 14.572], [9.475, 1.37, 5.423], [5.433, 10.312, 6.404], [4.284, 3.563, 9.154], [9.87, 8.618, 9.67], [9.067, 10.126, 11.63], [9.619, 8.668, 8.097], [2.504, 10.096, 6.665], [2.319, 4.42, 5.41], [2.261, 8.677, 5.863], [0.765, 8.012, 5.803], [6.798, 7.001, 9.705], [1.303, 0.606, 6.292], [10.314, 9.224, 5.192], [8.687, 7.422, 11.656], [5.412, 8.695, 6.086], [7.575, 3.194, 5.333], [1.314, 3.998, 15.422], [4.667, 8.353, 11.582], [5.159, 2.096, 9.462], [5.91, 5.876, 10.476], [8.292, 1.014, 11.219], [10.143, 4.139, 9.668], [4.936, 7.294, 6.829], [8.167, 5.994, 12.258], [10.045, 3.716, 11.251], [6.409, 2.52, 7.636], [6.594, 1.3, 8.697], [6.242, 6.45, 7.276], [3.123, 3.638, 10.246], [8.523, 5.543, 8.255], [9.649, 8.64, 11.258], [10.264, 0.127, 6.076], [7.804, 0.955, 9.655], [5.355, 4.771, 9.482], [3.203, 8.425, 12.48], [9.411, 4.955, 12.135], [4.789, 6.747, 11.27], [9.132, 2.937, 5.74], [0.816, 5.0, 5.664], [6.099, 10.469, 7.887], [2.188, 7.876, 10.044], [6.217, 2.586, 6.011], [9.75, 4.507, 8.129], [2.068, 6.085, 11.977], [9.269, 3.171, 7.344], [0.504, 5.069, 7.262], [4.152, 6.164, 5.952], [0.719, 6.55, 5.099], [4.353, 9.202, 10.23], [3.755, 4.588, 6.183], [10.389, 3.234, 15.124], [2.544, 9.824, 8.257], [3.454, 4.271, 7.746], [0.574, 8.402, 12.018], [7.463, 6.754, 8.269], [1.731, 0.199, 14.547], [7.025, 1.085, 12.212], [3.888, 0.28, 6.263], [4.923, 3.544, 5.684], [3.267, 8.667, 9.134], [9.679, 10.195, 7.539], [8.011, 8.834, 15.047], [2.805, 2.089, 19.843], [0.08, 2.08, 20.038], [4.21, 7.33, 20.334], [2.838, 0.332, 21.794], [8.089, 0.332, 21.795], [2.69, 4.184, 12.109], [4.479, 7.346, 18.218], [0.073, 5.577, 20.042], [8.083, 3.831, 21.809], [6.589, 0.319, 17.085], [4.139, 0.293, 18.29], [5.884, 8.894, 12.387], [4.92, 9.28, 15.142], [9.456, 3.827, 20.334], [2.834, 3.829, 21.804], [0.399, 0.326, 21.853], [1.967, 2.735, 16.244], [2.797, 5.575, 19.846], [6.89, 2.82, 16.689], [8.047, 5.575, 19.848], [7.078, 6.908, 15.428], [8.056, 2.091, 19.848], [0.08, 9.075, 20.035], [4.46, 1.805, 16.228], [4.15, 3.915, 18.13], [1.547, 2.08, 21.426], [8.086, 7.328, 21.799], [9.308, 7.643, 17.781], [5.645, 7.335, 21.863], [5.24, 5.598, 17.533], [1.528, 9.265, 18.066], [2.973, 9.131, 16.701], [7.108, 5.409, 16.878], [4.21, 3.831, 20.333], [6.798, 2.083, 21.43], [5.326, 9.08, 20.042], [1.355, 7.338, 17.942], [9.282, 0.191, 18.345], [0.162, 9.323, 16.434], [6.723, 8.173, 17.111], [9.286, 3.509, 17.848], [4.999, 6.277, 15.713], [0.395, 7.328, 21.858], [3.201, 2.049, 17.697], [5.649, 0.331, 21.856], [9.461, 7.326, 20.331], [5.642, 3.831, 21.862], [8.511, 9.28, 17.052], [4.215, 0.333, 20.33], [2.834, 7.328, 21.801], [6.793, 5.58, 21.434], [5.331, 2.084, 20.041], [8.289, 1.857, 17.795], [5.323, 5.583, 20.047], [2.866, 9.121, 14.667], [2.804, 9.079, 19.845], [8.594, 4.177, 15.847], [0.275, 7.092, 16.264], [9.123, 6.102, 15.495], [1.546, 9.076, 21.426], [1.082, 5.202, 16.488], [8.056, 9.078, 19.846], [0.563, 1.118, 15.845], [0.392, 3.827, 21.86], [9.466, 0.328, 20.328], [6.796, 9.08, 21.428], [1.478, 0.806, 17.644], [6.991, 5.157, 11.451], [1.542, 5.575, 21.43], [2.244, 4.453, 14.224], [4.983, 9.181, 17.218], [7.353, 6.464, 13.558], [1.789, 7.506, 14.894], [9.079, 1.069, 16.06], [0.935, 3.296, 11.905], [6.736, 9.966, 13.822], [1.591, 5.578, 18.367], [3.201, 6.005, 14.782], [6.292, 2.911, 13.059]]}, "run_times": ["melt and quench of 2 cells with the learned potential PET-MAD, 64 runs (152 atoms): 3,425 to 6,943 s each on 4 vCPUs (AMD EPYC, Intel Xeon).", "r²SCAN relaxation, 128 runs (152 atoms): 103 to 882 s each on 16 vCPUs (AMD EPYC, Intel Xeon).", "HSE06 single point, 4 runs (152 atoms): 341 to 690 s each on 16 vCPUs (AMD EPYC, Intel Xeon)."]}